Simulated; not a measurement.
{"fragment": "H", "formula": "H", "covered_by": "I*, 3 in the cell, or 2.9 a nm²", "face": "Ir(111)", "about": "Part of a network of reactions for the thermal atomic layer deposition of Ir on itself. The slab was cut from the crystal at rev-vdW-DF2's lattice (a = 3.859 Å), and is 11.1 Å thick, with its lowest 67% of atoms held. In rev-vdW-DF2's tests of this slab with Cl, CO and an adatom, a finer k-mesh than the energies' moved an energy of adsorption by up to 0.02 eV (1.0%), a wider cell (where the site was the same) by 0.05 eV (2.3%), and more held layers by 0.06 eV (2.9%), where the percentages are of those energies' mean size.", "method": "Plane-wave PAW DFT in our DFT code. rev-vdW-DF2 made the structures and vibrations, from starts that learned potentials proposed, and r²SCAN+rVV10, optB88-vdW and RPBE are single points on those structures. optB88-vdW is close kin to rev-vdW-DF2, so their agreement shows little. RPBE has no dispersion, so it binds large fragments too weakly, to the slab and to each other. A star marks what is adsorbed. Energies are electronic, with no zero-point energy unless they say so. PET-MAD ran with D3 dispersion. The slab is Ir96, with its lowest 64 atoms held, in a cell of 1.03 nm² by 27.5 Å, with a dipole correction. Its k-mesh is 2×2 shifted for structures and 3×3 shifted for energies, which are extrapolated from a Gaussian smearing of 0.2 eV. Each energy had a search for lower electronic states. rev-vdW-DF2's also tested for a magnet, and the other methods have spin only where it found one. In a bond or a structure the slab's atoms are marked (s) and the layer's (l), and z is from the slab's highest atom under the layer alone. Atoms count as bonded within 1.22 times the sum of their covalent radii plus 0.1 Å, and hollows of different stacking aren't told apart. Wavenumbers are with the slab held still, so by the reduced mass the stretch of a bond to one of its atoms is too low, by up to about half where that atom is much the lighter. The layer is held still too, so the stretch of a heavy atom's bond to one of its light atoms can be several times too low. The layer's copies are spectators, and whatever the equation names is added to them. Every structure has that same count, which stay whole on the slab but are arranged anew, and its energy is taken against the layer alone, as its own search arranged it, which needn't be the lowest way. What is added can squeeze the spectators into the rest of a small cell, which can cost more than on a wide face at this coverage. Only a metal atom that is added, bare or in a complex, may bond to spectators, and not if one of its ligands is their like. Any other bond to one counts as another species, and so as another step. Whether such a layer would form, or last at a process's temperature, isn't tested here.", "the_layer_alone_in_rev-vdW-DF2": {"copies_by_their_bonds": {"I to 3 Ir": 3}}, "known_errors": ["Against 9 binding energies of H, O and small molecules on Ru, Rh and Ir, derived from measurements, the mean absolute error was 0.33 eV (29% of the mean size) in rev-vdW-DF2, 0.49 (43%) in r²SCAN+rVV10, 0.33 (29%) in optB88-vdW and 0.29 (25%) in RPBE. In rev-vdW-DF2, all of them were too strong. RPBE's error is mostly that of NH₃ and two alkanes, which it binds too weakly or not at all. In rev-vdW-DF2, 7 differences between them of over 0.2 eV (0.61 on average) were 25% off, and 100% had the right sign. So rev-vdW-DF2 missed our pass mark (0.2 eV and 25%, with differences under 50% off and 85% right in sign). Trends between faces are barely tested. No measured case had a halogen, a precursor or a large ligand, or was on Mo or a compound.", "That check is of clean faces. Among spectators only two values were checked, water's binding among O on Ru and CO's barrier to burning among O on Rh (with 0.44 of a layer, against the measured 0.5), and the mean absolute error was 0.18 eV (20% of the mean size) in rev-vdW-DF2, 0.33 (37%) in r²SCAN+rVV10, 0.18 (21%) in optB88-vdW and 0.27 (30%) in RPBE. These are too few for a pass.", "A lower arrangement may exist. A fragment that is no step's reactant has seldom had such a start.", "Of 161 random states and tops on covered faces, a search twice as long from another seed found one lower by over 0.1 eV for 29 (18%), by 1.12 eV at most, and only a higher one for 25. It found one for 1 of the 2 that had none.", "In 14 random cases with no spin in the narrower cells, VASP's r²SCAN+rVV10 gave the saddles' heights over their two ends within 0.008 eV of this program's on average (1.0% of their mean size), and 0.04 eV at worst."], "search": "The learned potential PET-MAD relaxed 72 starts, and then 32 changes to the lowest. Some were set aside, as it bonded to a spectator (4 starts). Another learned potential relaxed the lowest again. DFT relaxed 5 of the proposed structures.", "reaction": "0.5 H2(g) → H*", "its_energy_eV": {"covered": {"rev-vdW-DF2": -0.46, "r²SCAN+rVV10": -0.58, "optB88-vdW": -0.44, "RPBE": -0.32, "range": "0.26 eV, 58% of their mean size (0.14 eV without RPBE)", "signs": "agree"}, "clean": {"rev-vdW-DF2": -0.5, "r²SCAN+rVV10": -0.62, "optB88-vdW": -0.47, "RPBE": -0.37}}, "rise_from_the_clean_face_eV": {"rev-vdW-DF2": 0.04, "r²SCAN+rVV10": 0.04, "optB88-vdW": 0.04, "RPBE": 0.06, "range": "0.02 eV, of values near zero (0.00 eV without RPBE)", "signs": "agree"}, "in_rev-vdW-DF2": {"bonded": "H to 1 Ir", "bonded_on_the_clean_face": "H to 1 Ir", "bonds_to_the_slab_Å": {"H1–Ir(s)": [1.6]}, "bader_charge_e": -0.09, "work_function_eV": {"the_layer_alone": 4.5, "with_it": 4.51}, "wavenumbers_cm-1": "417 473 2107", "to_the_nearest_spectators_Å": ["H1–I(l) 3.29", "H1–I(l) 4.16", "H1–I(l) 5.67"], "structure_Å": "H1 0.00 0.00 1.65; Ir(s) 0.00 -0.04 0.05; I(l) -0.03 -3.24 2.20; I(l) -1.36 3.89 2.21; I(l) 5.45 1.49 2.20"}, "run_times": ["a search for a fragment's layers with the learned potential PET-MAD (106 atoms): 1,643 s on 16 vCPUs (AMD EPYC).", "anneals by molecular dynamics, and relaxations with a learned potential, and not DFT (99 atoms): 94 s on one shared H100.", "relaxations with a learned potential, and not DFT, 2 runs (99 to 100 atoms): 1 s each on one shared H100.", "rev-vdW-DF2 relaxation of a slab in our DFT code, 9 runs (99 to 100 atoms): 97 to 262 s each on 16 vCPUs (AMD EPYC, Intel Xeon).", "rev-vdW-DF2 single point on a slab in our DFT code, with a search for lower electronic states, 3 runs (99 to 100 atoms): 75 to 835 s each on 16 vCPUs (AMD EPYC, Intel Xeon).", "a search for a fragment's poses with the learned potential PET-MAD (97 atoms): 74 s on 16 vCPUs (Intel Xeon).", "a search for a fragment's poses among spectators with the learned potential PET-MAD (100 atoms): 163 s on 16 vCPUs (AMD EPYC).", "r²SCAN+rVV10 single point on a slab in our DFT code, with a search for lower electronic states, 2 runs (99 to 100 atoms): 278 to 286 s each on 16 vCPUs (AMD EPYC).", "optB88-vdW single point on a slab in our DFT code, with a search for lower electronic states, 2 runs (99 to 100 atoms): 89 to 90 s each on 16 vCPUs (AMD EPYC).", "RPBE single point on a slab in our DFT code, with a search for lower electronic states, 2 runs (99 to 100 atoms): 61 to 83 s each on 16 vCPUs (AMD EPYC).", "rev-vdW-DF2 force constants of an adsorbate by finite differences in our DFT code (100 atoms): 136 s on 16 vCPUs (AMD EPYC)."]}